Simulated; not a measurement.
{"formula": "Ag2PbMnF8", "space_group": "P2/m", "property": "effective masses", "method": {"name": "r²SCAN+U without spin–orbit coupling or phonons, as the bare bands' conductivity masses, averaged over each edge's carriers at 300 K", "program": "The DFT code and BoltzTraP2 26.3.1"}, "notes": ["A carrier's mass is the harmonic mean over directions.", "The distance to the next band is the least at one k-point, among the states within 0.1 eV of the edge.", "Spin–orbit coupling on its heavy atoms can change the masses markedly.", "The moments are held in their order, which a real crystal may have lost at 300 K. Another order, even of nearly the same energy, can halve or double a heavy mass.", "Values are capped at 50 mₑ. A heavier mass is only rough, and the interpolation's noise can make it far too light.", "These masses can depend strongly on the U, and with the same U two codes differed by a quarter in one of our tests. Real carriers in such a crystal may hop as small polarons, which are left out.", "The remaining notes are on the crystal's structure and ground state.", "In our tests on five chlorides and bromides, the gap in r²SCAN with a U was up to 1.5 eV too narrow. We have tested no fluoride, whose gap may be several eV too narrow.", "r²SCAN+U can choose the wrong magnetic order, or give one to a crystal that really has none."], "caution": "Some of these results are doubtful; see the notes after them.", "structure": {"cell": {"a": 4.392, "b": 7.304, "c": 5.489, "beta": 95.32}, "sites": [["Ag", "2i", 0, 0.2604, 0], ["Pb", "1g", 0.5, 0, 0.5], ["Mn", "1h", 0.5, 0.5, 0.5], ["F", "2m", 0.0001, 0, 0.7445], ["F", "2n", 0.1535, 0.5, 0.2938], ["F", "4o", 0.3697, 0.3158, 0.6931]], "relaxed_in": "r²SCAN+U (U = 1.7 eV on Mn)", "starting_structure": "a calculated one from the Alexandria database"}, "values": {"electron_mass_mₑ": 10, "electron_masses_by_direction_mₑ": {"at 10° from c": 6.9, "along b": 11, "at 10° from the normal to the bc plane": 19}, "electron_density_of_states_mass_mₑ": 6.0, "effective_density_of_conduction_states_at_300_K_per_cm3": 3.7e+20, "distance_to_the_next_conduction_band_of_its_spin_eV": 0.2, "hole_mass_mₑ": 9.7, "hole_masses_by_direction_mₑ": {"along b": 4.7, "at 2° from the normal to the ab plane": 13, "at 2° from a": "over 50"}, "hole_density_of_states_mass_mₑ": 12, "effective_density_of_valence_states_at_300_K_per_cm3": 1e+21, "distance_to_the_next_valence_band_of_its_spin_eV": 0.0}, "ground_state": {"method": "r²SCAN+U", "program": "dft", "energy_above_hull_meV_per_atom": 46, "magnetic_order": "antiferromagnetic"}, "notes_on_the_results": {"notes": ["Holes: 4.67 mₑ along b, 12.6 at 2° from the normal to the ab plane and 61 at 2° from a, with a harmonic mean of 9.67. Their density-of-states mass, with all bands and valleys, is 11.9 mₑ. At the edge's own wavevector, the next band of its spin lies 0.22 eV lower. Among the states within 0.1 eV of the edge, that vertical distance falls to zero.", "The gap of these bands, 0.99 eV, is well under HSE06's, 2.21, but HSE06 can overstate the gaps of such compounds, so either may be the nearer.", "The magnetic cell is twice as large as the crystal's primitive cell. That folds the bands, so the next band can be the same one, brought from another wavevector.", "The remaining notes are on the crystal's structure and ground state.", "The crystal's relaxation began in space group P-1 with 12 atoms in the primitive cell, and ended within 0.03 Å of the higher symmetry of space group P2/m."], "on_the_method": {"known_error": "We have no test on magnets or on bands as narrow as its electrons' and holes', whose masses depend strongly on the functional and the U, and whose real carriers often hop as small polarons."}}, "run_times": {"this_property": ["r²SCAN+U single point with band energies, 5 runs (24 atoms, 120 k-points, spin-polarised): from 56 s (bands at 91 k-points) to 4.1 min (bands at 320 k-points) on 16 vCPUs (Intel Xeon), summing to 13 min.", "BoltzTraP2, band interpolation and Boltzmann transport (24 atoms, 12 bands, 579 irreducible k-points): 13 s on 4 vCPUs (Intel Xeon).", "Together these used 3.4 vCPU-hours."]}}